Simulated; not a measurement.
{"series": "The ions of Mo(NtBu)ₙ(NMe2), in the gas", "what_changes": "the number of NtBu ligands, n", "about": "These values are gathered from the members' own records, and the series may have further members that aren't given here. A pair of members is compared in the methods that have both. The methods disagree on it if two put it in opposite orders, each by more than any stated margin, and it's otherwise too close to tell if one is within that margin. Signs are counted likewise. A percentage is null where the mean size is within the margin. Agreement between methods doesn't show that they're right.", "quantities": [{"quantity": "the vertical ionisation energy, in eV", "methods_and_checks": ["Single points in PySCF, in a triple-zeta basis with diffuse functions (quadruple zeta for CCSD(T)), on ωB97X-D3(BJ) structures, with a shared spin–orbit shift and, unless the value is vertical, zero-point energy. A member may never have been made. The check that follows covers only the members that are marked as within it. On 24 measured vertical ionisation energies of transition metals' compounds (d⁰ and d¹⁰ halides and oxides, metallocenes and two carbonyls), ωB97M-V is off by a mean of 0.22 eV (2.3%), which passes the limit of 5% that was set beforehand, as do its trends."], "members": [{"member": "Mo(NMe2)", "note": "In the reference determinant of B2GP-PLYP-D3(BJ), Mo(NMe2)⁺ at the neutral's structure is a mixture of spins (⟨S²⟩ is 6.63, against 6.00 for a pure quintet), which makes B2GP-PLYP-D3(BJ) less sure.", "ωB97M-V": 6.19, "PBE0-D3(BJ)": 6.13, "r²SCAN-D4": 6.1, "B2GP-PLYP-D3(BJ)": 6.26, "CCSD(T)": 6.17}, {"member": "Mo(NtBu)(NMe2)", "note": "In the reference determinant of B2GP-PLYP-D3(BJ), Mo(NtBu)(NMe2)⁺ at the neutral's structure is a mixture of spins (⟨S²⟩ is 2.17, against 2.00 for a pure triplet), which makes B2GP-PLYP-D3(BJ) less sure. In PBE0-D3(BJ) and r²SCAN-D4, Mo(NtBu)(NMe2)⁺ at the neutral's structure slid away from the electronic state that it started in.", "ωB97M-V": 6.96, "PBE0-D3(BJ)": 6.89, "r²SCAN-D4": 6.77, "B2GP-PLYP-D3(BJ)": 7.0}, {"member": "Mo(NtBu)2(NMe2)", "ωB97M-V": 6.9, "PBE0-D3(BJ)": 6.76, "r²SCAN-D4": 6.67, "B2GP-PLYP-D3(BJ)": 6.47}], "agreement": {"margin": 0.05, "all methods": {"on_each_member's_sign": {"agree": 3, "disagree": 0}, "on_each_pair's_order": {"agree": 3, "disagree": 0}}, "PBE0-D3(BJ) against ωB97M-V": {"on_each_member's_sign": {"agree": 3, "disagree": 0}, "on_each_pair's_order": {"agree": 3, "disagree": 0}, "mean_difference": -0.09, "mean_absolute_difference_as_percent_of_the_mean_size": 1.3, "mean_absolute_difference_in_changes_between_members_as_percent_of_their_mean_size": 10.4}, "r²SCAN-D4 against ωB97M-V": {"on_each_member's_sign": {"agree": 3, "disagree": 0}, "on_each_pair's_order": {"agree": 3, "disagree": 0}, "mean_difference": -0.17, "mean_absolute_difference_as_percent_of_the_mean_size": 2.5, "mean_absolute_difference_in_changes_between_members_as_percent_of_their_mean_size": 18.2}, "B2GP-PLYP-D3(BJ) against ωB97M-V": {"on_each_member's_sign": {"agree": 3, "disagree": 0}, "on_each_pair's_order": {"agree": 3, "disagree": 0}, "mean_difference": -0.107, "mean_absolute_difference_as_percent_of_the_mean_size": 2.7, "mean_absolute_difference_in_changes_between_members_as_percent_of_their_mean_size": 64.9}}}, {"quantity": "the adiabatic ionisation energy, in eV", "methods_and_checks": ["Single points in PySCF, in a triple-zeta basis with diffuse functions (quadruple zeta for CCSD(T)), on ωB97X-D3(BJ) structures, with a shared spin–orbit shift and, unless the value is vertical, zero-point energy. A member may never have been made. Each ion has the lowest form that any start reached. Other isomers weren't searched for, and may lie lower. The check that follows covers only the members that are marked as within it. On 23 measured adiabatic ionisation energies of transition metals' compounds (small oxides, carbonyls, Cp compounds and three monofluorides), ωB97M-V is off by a mean of 0.22 eV (2.9%), which passes the limit of 5% that was set beforehand, as do its trends."], "members": [{"member": "Mo(NMe2)", "ωB97M-V": 6.14, "PBE0-D3(BJ)": 6.09, "r²SCAN-D4": 6.07, "B2GP-PLYP-D3(BJ)": 6.14, "CCSD(T)": 6.06}, {"member": "Mo(NtBu)(NMe2)", "note": "The methods disagree on the spin of Mo(NtBu)(NMe2)⁺: the singlet is lower in B2GP-PLYP-D3(BJ), by up to 0.02 eV. The relaxed Mo(NtBu)(NMe2)⁺ is taken as the triplet in every method. In the reference determinant of B2GP-PLYP-D3(BJ), Mo(NtBu)(NMe2)⁺ is a mixture of spins (⟨S²⟩ is 2.31, against 2.00 for a pure triplet), which makes B2GP-PLYP-D3(BJ) less sure.", "ωB97M-V": 6.3, "PBE0-D3(BJ)": 6.21, "r²SCAN-D4": 6.15, "B2GP-PLYP-D3(BJ)": 6.23}, {"member": "Mo(NtBu)2(NMe2)", "ωB97M-V": 6.47, "PBE0-D3(BJ)": 6.28, "r²SCAN-D4": 6.22, "B2GP-PLYP-D3(BJ)": 5.94}], "agreement": {"margin": 0.05, "all methods": {"on_each_member's_sign": {"agree": 3, "disagree": 0}, "on_each_pair's_order": {"agree": 1, "disagree": 2}}, "PBE0-D3(BJ) against ωB97M-V": {"on_each_member's_sign": {"agree": 3, "disagree": 0}, "on_each_pair's_order": {"agree": 3, "disagree": 0}, "mean_difference": -0.11, "mean_absolute_difference_as_percent_of_the_mean_size": 1.7, "mean_absolute_difference_in_changes_between_members_as_percent_of_their_mean_size": 42.4}, "r²SCAN-D4 against ωB97M-V": {"on_each_member's_sign": {"agree": 3, "disagree": 0}, "on_each_pair's_order": {"agree": 3, "disagree": 0}, "mean_difference": -0.157, "mean_absolute_difference_as_percent_of_the_mean_size": 2.5, "mean_absolute_difference_in_changes_between_members_as_percent_of_their_mean_size": 54.5}, "B2GP-PLYP-D3(BJ) against ωB97M-V": {"on_each_member's_sign": {"agree": 3, "disagree": 0}, "on_each_pair's_order": {"agree": 1, "disagree": 2}, "mean_difference": -0.2, "mean_absolute_difference_as_percent_of_the_mean_size": 3.2, "mean_absolute_difference_in_changes_between_members_as_percent_of_their_mean_size": 160.6}}}, {"quantity": "the adiabatic electron affinity, in eV", "methods_and_checks": ["Single points in PySCF, in a triple-zeta basis with diffuse functions (quadruple zeta for CCSD(T)), on ωB97X-D3(BJ) structures, with a shared spin–orbit shift and, unless the value is vertical, zero-point energy. A member may never have been made. Each ion has the lowest form that any start reached. Other isomers weren't searched for, and may lie lower. The check that follows covers only the members that are marked as within it. On 36 measured adiabatic electron affinities of transition metals' compounds (mostly oxides and carbonyls, with only two halides), ωB97M-V is off by a mean of 0.20 eV (9.8%), which passes the limit of 12% that was set beforehand, as do its trends."], "members": [{"member": "Mo(NMe2)", "note": "In the reference determinant of B2GP-PLYP-D3(BJ), Mo(NMe2)⁻ is a mixture of spins (⟨S²⟩ is 6.49, against 6.00 for a pure quintet), which makes B2GP-PLYP-D3(BJ) less sure.", "ωB97M-V": 0.66, "PBE0-D3(BJ)": 0.41, "r²SCAN-D4": 0.4, "B2GP-PLYP-D3(BJ)": 0.51, "CCSD(T)": 0.7}, {"member": "Mo(NtBu)(NMe2)", "note": "In the reference determinant of B2GP-PLYP-D3(BJ), Mo(NtBu)(NMe2)⁻ is a mixture of spins (⟨S²⟩ is 2.26, against 2.00 for a pure triplet), which makes B2GP-PLYP-D3(BJ) less sure.", "ωB97M-V": 0.88, "PBE0-D3(BJ)": 0.57, "r²SCAN-D4": 0.5, "B2GP-PLYP-D3(BJ)": 0.75}, {"member": "Mo(NtBu)2(NMe2)", "ωB97M-V": 1.23, "PBE0-D3(BJ)": 0.99, "r²SCAN-D4": 0.97, "B2GP-PLYP-D3(BJ)": 1.04}], "agreement": {"margin": 0.05, "all methods": {"on_each_member's_sign": {"agree": 3, "disagree": 0}, "on_each_pair's_order": {"agree": 3, "disagree": 0}}, "PBE0-D3(BJ) against ωB97M-V": {"on_each_member's_sign": {"agree": 3, "disagree": 0}, "on_each_pair's_order": {"agree": 3, "disagree": 0}, "mean_difference": -0.267, "mean_absolute_difference_as_percent_of_the_mean_size": 28.9, "mean_absolute_difference_in_changes_between_members_as_percent_of_their_mean_size": 12.3}, "r²SCAN-D4 against ωB97M-V": {"on_each_member's_sign": {"agree": 3, "disagree": 0}, "on_each_pair's_order": {"agree": 3, "disagree": 0}, "mean_difference": -0.3, "mean_absolute_difference_as_percent_of_the_mean_size": 32.5, "mean_absolute_difference_in_changes_between_members_as_percent_of_their_mean_size": 21.1}, "B2GP-PLYP-D3(BJ) against ωB97M-V": {"on_each_member's_sign": {"agree": 3, "disagree": 0}, "on_each_pair's_order": {"agree": 3, "disagree": 0}, "mean_difference": -0.157, "mean_absolute_difference_as_percent_of_the_mean_size": 17.0, "mean_absolute_difference_in_changes_between_members_as_percent_of_their_mean_size": 10.5}}}, {"quantity": "the peak of the total cross section for ionisation by electrons, in Å²", "methods_and_checks": ["The binary-encounter-Bethe (BEB) model, on PySCF's Hartree–Fock orbitals with its threshold moved to DFT's ionisation energy, or on G₀W₀'s levels from ωB97X-D3(BJ). Both have core potentials beyond Ne. On 1 measured peak cross section of a transition metal's compound, BEB on Hartree–Fock's levels is off by 0.30 Å² (2.0%), but that is too few to judge."], "members": [{"member": "Mo(NMe2)", "BEB on Hartree–Fock's levels": 14.2, "BEB on G₀W₀'s levels": 16.5}, {"member": "Mo(NtBu)(NMe2)", "BEB on Hartree–Fock's levels": 25.3, "BEB on G₀W₀'s levels": 29.6}, {"member": "Mo(NtBu)2(NMe2)", "BEB on Hartree–Fock's levels": 37.2, "BEB on G₀W₀'s levels": 43.4}], "agreement": {"BEB on G₀W₀'s levels against BEB on Hartree–Fock's levels": {"on_each_member's_sign": {"agree": 3, "disagree": 0}, "on_each_pair's_order": {"agree": 3, "disagree": 0}, "mean_difference": 4.27, "mean_absolute_difference_as_percent_of_the_mean_size": 16.7, "mean_absolute_difference_in_changes_between_members_as_percent_of_their_mean_size": 17.0}}}, {"quantity": "the mean static electronic polarisability, in Å³", "methods_and_checks": ["ωB97M-V without its VV10 term, in PySCF, with all electrons in x2c-TZVPPall and diffuse functions. The polarisability is the electronic part alone, from the dipole in small static fields. The check that follows covers only the members that are marked as within it. On 16 measured polarisabilities (of hydrides, halides, three metallocenes and OsO4), ωB97M-V is off by a mean of 0.31 Å³ (3.6%), which passes the limit of 6% that was set beforehand, as do its trends."], "members": [{"member": "Mo(NMe2)", "ωB97M-V": 15.8}, {"member": "Mo(NtBu)(NMe2)", "ωB97M-V": 22.5}, {"member": "Mo(NtBu)2(NMe2)", "ωB97M-V": 30.6}]}]}